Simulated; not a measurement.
{"formula": "C12H8CuN8NiO4", "space_group": "C2/c", "property": "band gap and magnetic moments under pressure", "method": {"name": "r²SCAN+rVV10, from cells of slightly less and more volume with the shape and atoms relaxed, at 0 K", "program": "dft", "known_error": "In our tests of r²SCAN on nine mostly stiff crystals without moments, the gap's dE/d ln V was on average 1.0 eV from the measured one and its dE/dP 7 meV per GPa, though a soft crystal's error per GPa can be many times that, and those tests say nothing of a magnet's slopes."}, "notes": ["The remaining notes are on the crystal's structure and ground state.", "r²SCAN makes azides too stable beside N₂. So an azide can seem stable though the real one would release energy by giving off N₂.", "r²SCAN binds monovalent Cu in oxides too weakly against divalent Cu and the metal, by about 0.1 eV for each Cu atom in our test against measurement. So it makes Cu₂O unstable against CuO and Cu, though the real one is stable.", "Without a U, the gap in r²SCAN+rVV10 of a compound with moments on an open d shell can be several times too narrow.", "r²SCAN+rVV10 can choose the wrong magnetic order, or give one to a crystal that really has none."], "caution": "Some of these results are doubtful; see the notes after them.", "values": {"gap_slope_with_pressure_meV_per_GPa": -37.0, "gap_slope_with_log_volume_eV": 0.46, "least_direct_gap_slope_with_log_volume_eV": 0.06, "log_moment_slope_with_log_volume": -0.03, "hydrostatic_bulk_modulus_GPa": 12.4}, "structure": {"cell": {"a": 12.53, "b": 13.33, "c": 10.387, "beta": 105.84}, "sites": [["Cu", "4a", 0, 0, 0], ["Ni", "4e", 0, 0.1445, 0.25], ["C", "8f", 0.1335, 0.3385, 0.3065], ["C", "8f", 0.1379, 0.0434, 0.817], ["C", "8f", 0.1929, 0.223, 0.1765], ["C", "8f", 0.2113, 0.4082, 0.2914], ["C", "8f", 0.2191, 0.1167, 0.7876], ["C", "8f", 0.2266, 0.2123, 0.8423], ["O", "8f", 0.1043, 0.0647, 0.9178], ["O", "8f", 0.1109, 0.0309, 0.2407], ["N", "8f", 0.0269, 0.2772, 0.5823], ["N", "8f", 0.037, 0.207, 0.5229], ["N", "8f", 0.0492, 0.1346, 0.4584], ["N", "8f", 0.1222, 0.248, 0.2475], ["H", "8f", 0.0772, 0.3556, 0.3662], ["H", "8f", 0.1702, 0.2358, 0.8986], ["H", "8f", 0.1824, 0.1492, 0.1317], ["H", "8f", 0.2165, 0.481, 0.339]], "relaxed_in": "r²SCAN+rVV10", "starting_structure": "a measured one from the Crystallography Open Database"}, "ground_state": {"method": "r²SCAN+rVV10", "program": "dft", "energy_above_hull_meV_per_atom": 295, "band_gap_eV": 1.34, "magnetic_order": "ferromagnetic", "kind_of_order_is_decided_in_this_method": false}, "notes_on_the_results": {"notes": ["With 2% less and more volume (steps of 0.02 in ln V), and the shape and atoms relaxed, in the same magnetic order, the pressure changes by +0.26 and −0.24 GPa, which is a bulk modulus of 12.4 GPa. Each 1% of volume changes a by −0.12%, b by 0.24% and c by 0.71%, and the angles too.", "The r²SCAN+rVV10 gap changes by −10 meV when squeezed and by +9 meV when stretched, so dE/d ln V is 0.46 eV and dE/dP is −37.0 meV per GPa.", "The least direct gap changes by −3 meV when squeezed and by 0 meV when stretched, so its dE/d ln V is 0.06 eV and its dE/dP is −4.8 meV per GPa. The two sides differ, so that slope is rough.", "The integral of the spin density's size, which is 0.10 μB per atom, changes by +0.07% when squeezed and by −0.06% when stretched, so d ln m/d ln V is −0.03. The net moment doesn't change.", "A slope of under 1 eV in the volume is within the method's error, so even its sign is unsure.", "The remaining notes are on the crystal's structure and ground state.", "The magnetic order is undecided, since the lowest states are too close to rank with confidence."]}, "run_times": {"this_property": ["r²SCAN+rVV10 relaxation in a fixed cell, 7 runs (68 atoms, 45 k-points, spin-polarised): from 2.2 min (6 steps) to 5.0 min (8 steps) on 16 vCPUs (Intel Xeon), summing to 24 min.", "r²SCAN+rVV10 single point with band energies, 3 runs (68 atoms, 45 k-points, spin-polarised): from 87 s (bands at 33 k-points) to 2.0 min (bands at 39 k-points) on 16 vCPUs (Intel Xeon), summing to 4.9 min.", "Together these used 7.7 vCPU-hours."]}}